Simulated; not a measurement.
{"formula": "YCuS2", "space_group": "Pnma", "property": "dielectric response", "method": {"name": "r²SCAN perturbation theory, at 0 K", "program": "dft", "known_error": "In our tests against measurements, in r²SCAN, electronic permittivities over 5, in transition metals' compounds, were typically 16% too high (12 crystals), and static ones under 20 in those compounds were 13% off (10, mostly measured at room temperature)."}, "notes": ["Our six compounds of Cu had electronic permittivities 15 to 38% too high.", "The indices and the reflectance, at normal incidence, hold well below the gap and above the vibrations, and the polarisability is by Clausius and Mossotti's relation. A single permittivity is a mean over directions, and the single index and the reflectance follow from the mean electronic permittivity. The principal indices are listed lowest first, and the birefringence is their spread.", "Tensors have x along a and y in the plane of a and b, and a Born tensor is that of the atom at its site's listed position, with a row for each direction of the field. An element's sites are numbered in the structure's order.", "The listed frequencies are harmonic, at Γ and transverse, with each degenerate set given once. Stability away from Γ wasn't calculated.", "The remaining notes are on the crystal's structure and ground state.", "r²SCAN puts Cu's and Ag's filled d levels too high, so such a compound's gap is typically 0.6 to 1.1 eV too narrow, and can close."], "structure": {"cell": {"a": 13.449, "b": 3.947, "c": 6.245}, "sites": [["Y", "4c", 0.1344, 0.25, 0.0023], ["Cu", "4c", 0.4564, 0.25, 0.1214], ["S", "4c", 0.2978, 0.25, 0.2562], ["S", "4c", 0.4612, 0.25, 0.7461]], "relaxed_in": "r²SCAN", "starting_structure": "a measured one from the Crystallography Open Database"}, "values": {"static_permittivity": 14.4, "electronic_permittivity": 7.11, "ionic_permittivity": 7.3, "refractive_index": 2.67, "principal_refractive_indices": [2.549, 2.718, 2.728], "birefringence": 0.179, "reflectance_below_the_gap": 0.207, "electronic_polarisability_Å3_per_formula_unit": 13.3, "static_permittivity_tensor": [[13.8, 0, 0], [0, 16.1, 0], [0, 0, 13.3]], "electronic_permittivity_tensor": [[6.5, 0, 0], [0, 7.39, 0], [0, 0, 7.44]], "born_charges_e": [{"site": "Y", "mean": 4.12, "tensor": [[4.04, 0, 0.26], [0, 4.37, 0], [0.37, 0, 3.95]]}, {"site": "Cu", "mean": 0.62, "tensor": [[0.55, 0, -0.04], [0, 0.78, 0], [-0.03, 0, 0.54]]}, {"site": "S1", "mean": -2.43, "tensor": [[-2.58, 0, -1.06], [0, -2.45, 0], [-0.96, 0, -2.26]]}, {"site": "S2", "mean": -2.31, "tensor": [[-2.01, 0, -0.25], [0, -2.7, 0], [-0.1, 0, -2.22]]}], "infrared_active_frequencies_cm-1": [67, 70, 76, 100, 125, 138, 175, 203, 211, 225, 240, 240, 247, 259, 281, 325, 343], "permittivity_that_each_adds": [0.04, 0.0, 0.16, 0.46, 0.19, 0.0, 0.1, 2.48, 1.43, 0.97, 0.42, 0.26, 0.0, 0.17, 0.18, 0.2, 0.24], "other_optical_frequencies_cm-1": [38, 62, 73, 76, 77, 78, 84, 85, 90, 91, 97, 132, 162, 177, 205, 216, 228, 232, 233, 234, 240, 244, 245, 246, 317, 318, 325, 373], "highest_polar_longitudinal_frequency_cm-1": 374}, "ground_state": {"method": "r²SCAN", "program": "dft", "energy_above_hull_meV_per_atom": 0, "magnetic_order": "none"}, "notes_on_the_results": {"notes": ["Of the 7.30 that the ions add to the mean permittivity, 2.48 comes from the vibration at 203 cm⁻¹ (kinetic energy 74% S and 23% Y), 1.43 from that at 211 cm⁻¹ (72% S, 15% Y and 12% Cu) and 0.97 from that at 225 cm⁻¹ (66% S, 17% Y and 16% Cu). The lowest vibration that adds 0.1 or more is at 76 cm⁻¹ (82% Cu and 17% S), and adds 0.16. The polar vibrations' mean frequency, weighted by what each adds and taken over inverse squares, is 181 cm⁻¹.", "The lowest optical vibration's kinetic energy is 47% Cu, 31% Y and 21% S, and the highest one's 85% S and 13% Y.", "The structure's symmetry forbids piezoelectricity."]}, "run_times": {"this_property": ["r²SCAN DFPT Γ-point phonons, permittivity and Born charges with their ground state (16 atoms, 48 k-points, 384-point k-mesh for the field's response in a reduced basis): 9.0 min on 16 vCPUs (Intel Xeon)."]}}